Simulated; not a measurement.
{"material": "amorphous Sc₀.₇Si₀.₃O₁.₆₅ on GaN", "family": "amorphous insulators on GaN and silicon carbide", "design": {"channel": "GaN", "host": "Sc", "guest": "Si", "share": 0.3, "nitrogen": 0}, "what": "one periodic stack of amorphous Sc₀.₇Si₀.₃O₁.₆₅ and GaN(0001), with two interfaces", "formula": "Ga120Sc30H18N120O80Si13", "method": "Quenched from the melt with the learned potential PET-MAD, and partly relaxed in r²SCAN with the channel's inner planes held. The barriers use this stack's line-up, HSE06 edges for the channel, and dielectric-dependent PBE0 edges for the vibrating glass. The channel is two mirrored halves, whose backs are capped with hydrogen and face each other across a gap.", "check_against_measurements": {"summary": "Barriers for holes were compared with 18 photoemission values from three groups, mostly of simple oxides on GaN. A change of insulator within one group's values was 0.63 eV off, against 1.03 eV for predicting no change, but among the metal oxides alone it was hardly better than predicting no change. Barriers for electrons failed the same check (1.6 eV off, no better than no change), and oxynitrides, the interface's own dipole and the other properties are unchecked.", "properties": {"barrier for holes": {"bar": "missed, with an error in a change of 0.63 eV, where 0.5 was allowed and predicting no change gives 1.03", "least_change_taken_as_resolved": "0.65 eV"}}, "failed": {"barrier for electrons": "an error in a change of 1.63 eV, against a bar of 0.50 and 1.60 for predicting no change"}}, "known_limit": "Against 12 measured cases on GaN and SiC, ten of this method's conduction edges were within about 0.8 eV, as often high as low. MgO's was about 3 eV too low, and that of an oxide of Al and Ti 1.5 eV too high. So a change in the barrier for electrons between insulators was no better than predicting none.", "caveats": ["By our own rule, a cell is partly crystallised if its cations' strongest Bragg peak is over half a perfect crystal's. Glassy ones have 0.15 to 0.4 of it, and some lie between.", "The hybrid's gaps of these glasses can miss those of real films by about 2 eV either way. Silica's is 9.9 eV against a measured 8.9 (Afanas'ev and Stesmans, 2000), and MgO's barriers on GaN are 2.3 eV for holes and 0.1 for electrons, against a measured 1.2 and 2.8 (Supardan and colleagues, 2019)."], "quench_ps": 13.8, "partly_crystallised": false, "strongest_bragg_peak_of_the_cations": 0.266, "barriers_ev": {"electrons": 2.676, "holes": 1.007}, "r2scan_gap_at_one_k_point_ev": 1.638, "largest_force_left_ev_angstrom": 0.109, "structure_from_learned_potential": {"lattice_angstrom": [[9.567, 5.524, 0.0], [-9.567, 5.524, 0.0], [0.0, 0.0, 47.497]], "sites_fractional": [["Ga", 0.0065, 0.5019, 0.588], ["Ga", 0.1728, 0.8411, 0.5884], ["Ga", 0.0092, 0.0038, 0.5916], ["Ga", 0.1673, 0.334, 0.5919], ["Ga", 0.3336, 0.6729, 0.593], ["Ga", 0.3447, 0.1726, 0.5894], ["Ga", 0.5089, 0.5045, 0.5927], ["Ga", 0.6735, 0.8355, 0.591], ["Ga", 0.5089, 0.0091, 0.5894], ["Ga", 0.6729, 0.3366, 0.59], ["Ga", 0.8399, 0.6723, 0.5906], ["Ga", 0.8395, 0.1692, 0.5916], ["N", 0.1717, 0.6717, 0.5766], ["N", 0.3418, 0.0063, 0.5757], ["N", 0.1736, 0.1704, 0.5776], ["N", 0.3376, 0.5053, 0.5805], ["N", 0.5035, 0.8352, 0.579], ["N", 0.5087, 0.3408, 0.5765], ["N", 0.6716, 0.6692, 0.577], ["N", 0.8409, 0.0031, 0.5778], ["N", 0.6761, 0.1722, 0.5765], ["N", 0.8397, 0.5046, 0.577], ["N", 0.004, 0.838, 0.5766], ["N", 0.0039, 0.3338, 0.5766], ["Ga", 0.1678, 0.6674, 0.5356], ["Ga", 0.3346, 0.0013, 0.5353], ["Ga", 0.1672, 0.1669, 0.5363], ["Ga", 0.3341, 0.5008, 0.5374], ["Ga", 0.5002, 0.8329, 0.5367], ["Ga", 0.5013, 0.3348, 0.5359], ["Ga", 0.667, 0.6666, 0.5362], ["Ga", 0.8346, 0.0005, 0.5365], ["Ga", 0.6683, 0.1676, 0.5358], ["Ga", 0.8337, 0.5007, 0.5359], ["Ga", 0.9999, 0.8341, 0.5358], ["Ga", 0.0001, 0.3323, 0.5358], ["N", 0.0, 0.5, 0.5226], ["N", 0.1667, 0.8333, 0.5226], ["N", 0.0, 0.0, 0.5226], ["N", 0.1667, 0.3333, 0.5226], ["N", 0.3333, 0.6667, 0.5226], ["N", 0.3333, 0.1667, 0.5226], ["N", 0.5, 0.5, 0.5226], ["N", 0.6667, 0.8333, 0.5226], ["N", 0.5, 0.0, 0.5226], ["N", 0.6667, 0.3333, 0.5226], ["N", 0.8333, 0.6667, 0.5226], ["N", 0.8333, 0.1667, 0.5226], ["Ga", 0.0, 0.5, 0.4814], ["Ga", 0.1667, 0.8333, 0.4814], ["Ga", 0.0, 0.0, 0.4814], ["Ga", 0.1667, 0.3333, 0.4814], ["Ga", 0.3333, 0.6667, 0.4814], ["Ga", 0.3333, 0.1667, 0.4814], ["Ga", 0.5, 0.5, 0.4814], ["Ga", 0.6667, 0.8333, 0.4814], ["Ga", 0.5, 0.0, 0.4814], ["Ga", 0.6667, 0.3333, 0.4814], ["Ga", 0.8333, 0.6667, 0.4814], ["Ga", 0.8333, 0.1667, 0.4814], ["N", 0.1667, 0.6667, 0.4679], ["N", 0.3333, 1.0, 0.4679], ["N", 0.1667, 0.1667, 0.4679], ["N", 0.3333, 0.5, 0.4679], ["N", 0.5, 0.8333, 0.4679], ["N", 0.5, 0.3333, 0.4679], ["N", 0.6667, 0.6667, 0.4679], ["N", 0.8333, 1.0, 0.4679], ["N", 0.6667, 0.1667, 0.4679], ["N", 0.8333, 0.5, 0.4679], ["N", 0.0, 0.8333, 0.4679], ["N", 1.0, 0.3333, 0.4679], ["Ga", 0.1667, 0.6667, 0.4267], ["Ga", 0.3333, 1.0, 0.4267], ["Ga", 0.1667, 0.1667, 0.4267], ["Ga", 0.3333, 0.5, 0.4267], ["Ga", 0.5, 0.8333, 0.4267], ["Ga", 0.5, 0.3333, 0.4267], ["Ga", 0.6667, 0.6667, 0.4267], ["Ga", 0.8333, 1.0, 0.4267], ["Ga", 0.6667, 0.1667, 0.4267], ["Ga", 0.8333, 0.5, 0.4267], ["Ga", 0.0, 0.8333, 0.4267], ["Ga", 1.0, 0.3333, 0.4267], ["N", 0.0, 0.5, 0.4132], ["N", 0.1667, 0.8333, 0.4132], ["N", 0.0, 0.0, 0.4132], ["N", 0.1667, 0.3333, 0.4132], ["N", 0.3333, 0.6667, 0.4132], ["N", 0.3333, 0.1667, 0.4132], ["N", 0.5, 0.5, 0.4132], ["N", 0.6667, 0.8333, 0.4132], ["N", 0.5, 0.0, 0.4132], ["N", 0.6667, 0.3333, 0.4132], ["N", 0.8333, 0.6667, 0.4132], ["N", 0.8333, 0.1667, 0.4132], ["Ga", 0.0, 0.5, 0.372], ["Ga", 0.1667, 0.8333, 0.372], ["Ga", 0.0, 0.0, 0.372], ["Ga", 0.1667, 0.3333, 0.372], ["Ga", 0.3333, 0.6667, 0.372], ["Ga", 0.3333, 0.1667, 0.372], ["Ga", 0.5, 0.5, 0.372], ["Ga", 0.6667, 0.8333, 0.372], ["Ga", 0.5, 0.0, 0.372], ["Ga", 0.6667, 0.3333, 0.372], ["Ga", 0.8333, 0.6667, 0.372], ["Ga", 0.8333, 0.1667, 0.372], ["N", 0.1667, 0.6667, 0.3585], ["N", 0.3333, 1.0, 0.3585], ["N", 0.1667, 0.1667, 0.3585], ["N", 0.3333, 0.5, 0.3585], ["N", 0.5, 0.8333, 0.3585], ["N", 0.5, 0.3333, 0.3585], ["N", 0.6667, 0.6667, 0.3585], ["N", 0.8333, 1.0, 0.3585], ["N", 0.6667, 0.1667, 0.3585], ["N", 0.8333, 0.5, 0.3585], ["N", 0.0, 0.8333, 0.3585], ["N", 1.0, 0.3333, 0.3585], ["H", 0.3333, 1.0, 0.337], ["H", 0.1667, 0.1667, 0.337], ["H", 0.3333, 0.5, 0.337], ["H", 0.5, 0.8333, 0.337], ["H", 0.6667, 0.6667, 0.337], ["H", 0.6667, 0.1667, 0.337], ["H", 0.8333, 0.5, 0.337], ["H", 0.0, 0.8333, 0.337], ["H", 1.0, 0.3333, 0.337], ["Ga", 0.9957, 0.4952, 0.0012], ["Ga", 0.1608, 0.8287, 0.9986], ["Ga", 0.9965, 0.9946, 0.0002], ["Ga", 0.1633, 0.3274, 0.9992], ["Ga", 0.3292, 0.6658, 0.0021], ["Ga", 0.3277, 0.1669, 0.0001], ["Ga", 0.4974, 0.5055, 0.9995], ["Ga", 0.6637, 0.8357, 0.0004], ["Ga", 0.4965, 0.0049, 0.9991], ["Ga", 0.6614, 0.3339, 0.002], ["Ga", 0.8281, 0.66, 0.9996], ["Ga", 0.8337, 0.1633, 0.0023], ["N", 0.162, 0.6643, 0.0136], ["N", 0.3283, 0.9984, 0.012], ["N", 0.1625, 0.162, 0.0138], ["N", 0.327, 0.4968, 0.0136], ["N", 0.4955, 0.8378, 0.0135], ["N", 0.4939, 0.3355, 0.0133], ["N", 0.6663, 0.6689, 0.0134], ["N", 0.8317, 0.9951, 0.0143], ["N", 0.6639, 0.1662, 0.0133], ["N", 0.8299, 0.4957, 0.0141], ["N", 0.9957, 0.8273, 0.0134], ["N", 0.9996, 0.3315, 0.0141], ["Ga", 0.1661, 0.6667, 0.0548], ["Ga", 0.3325, 0.9994, 0.0541], ["Ga", 0.1661, 0.1662, 0.0547], ["Ga", 0.3324, 0.4989, 0.0546], ["Ga", 0.4998, 0.8345, 0.0548], ["Ga", 0.4987, 0.334, 0.0547], ["Ga", 0.6671, 0.6671, 0.0545], ["Ga", 0.8334, 0.9986, 0.0551], ["Ga", 0.6661, 0.1663, 0.0549], ["Ga", 0.8333, 0.5, 0.0551], ["Ga", 0.9996, 0.8324, 0.0543], ["Ga", 0.0009, 0.3335, 0.055], ["N", 0.0, 0.5, 0.0682], ["N", 0.1667, 0.8333, 0.0682], ["N", 0.0, 0.0, 0.0682], ["N", 0.1667, 0.3333, 0.0682], ["N", 0.3333, 0.6667, 0.0682], ["N", 0.3333, 0.1667, 0.0682], ["N", 0.5, 0.5, 0.0682], ["N", 0.6667, 0.8333, 0.0682], ["N", 0.5, 0.0, 0.0682], ["N", 0.6667, 0.3333, 0.0682], ["N", 0.8333, 0.6667, 0.0682], ["N", 0.8333, 0.1667, 0.0682], ["Ga", 0.0, 0.5, 0.1094], ["Ga", 0.1667, 0.8333, 0.1094], ["Ga", 0.0, 0.0, 0.1094], ["Ga", 0.1667, 0.3333, 0.1094], ["Ga", 0.3333, 0.6667, 0.1094], ["Ga", 0.3333, 0.1667, 0.1094], ["Ga", 0.5, 0.5, 0.1094], ["Ga", 0.6667, 0.8333, 0.1094], ["Ga", 0.5, 0.0, 0.1094], ["Ga", 0.6667, 0.3333, 0.1094], ["Ga", 0.8333, 0.6667, 0.1094], ["Ga", 0.8333, 0.1667, 0.1094], ["N", 0.1667, 0.6667, 0.1228], ["N", 0.3333, 1.0, 0.1228], ["N", 0.1667, 0.1667, 0.1228], ["N", 0.3333, 0.5, 0.1228], ["N", 0.5, 0.8333, 0.1228], ["N", 0.5, 0.3333, 0.1228], ["N", 0.6667, 0.6667, 0.1228], ["N", 0.8333, 1.0, 0.1228], ["N", 0.6667, 0.1667, 0.1228], ["N", 0.8333, 0.5, 0.1228], ["N", 0.0, 0.8333, 0.1228], ["N", 1.0, 0.3333, 0.1228], ["Ga", 0.1667, 0.6667, 0.164], ["Ga", 0.3333, 1.0, 0.164], ["Ga", 0.1667, 0.1667, 0.164], ["Ga", 0.3333, 0.5, 0.164], ["Ga", 0.5, 0.8333, 0.164], ["Ga", 0.5, 0.3333, 0.164], ["Ga", 0.6667, 0.6667, 0.164], ["Ga", 0.8333, 1.0, 0.164], ["Ga", 0.6667, 0.1667, 0.164], ["Ga", 0.8333, 0.5, 0.164], ["Ga", 0.0, 0.8333, 0.164], ["Ga", 1.0, 0.3333, 0.164], ["N", 0.0, 0.5, 0.1775], ["N", 0.1667, 0.8333, 0.1775], ["N", 0.0, 0.0, 0.1775], ["N", 0.1667, 0.3333, 0.1775], ["N", 0.3333, 0.6667, 0.1775], ["N", 0.3333, 0.1667, 0.1775], ["N", 0.5, 0.5, 0.1775], ["N", 0.6667, 0.8333, 0.1775], ["N", 0.5, 0.0, 0.1775], ["N", 0.6667, 0.3333, 0.1775], ["N", 0.8333, 0.6667, 0.1775], ["N", 0.8333, 0.1667, 0.1775], ["Ga", 0.0, 0.5, 0.2187], ["Ga", 0.1667, 0.8333, 0.2187], ["Ga", 0.0, 0.0, 0.2187], ["Ga", 0.1667, 0.3333, 0.2187], ["Ga", 0.3333, 0.6667, 0.2187], ["Ga", 0.3333, 0.1667, 0.2187], ["Ga", 0.5, 0.5, 0.2187], ["Ga", 0.6667, 0.8333, 0.2187], ["Ga", 0.5, 0.0, 0.2187], ["Ga", 0.6667, 0.3333, 0.2187], ["Ga", 0.8333, 0.6667, 0.2187], ["Ga", 0.8333, 0.1667, 0.2187], ["N", 0.1667, 0.6667, 0.2322], ["N", 0.3333, 1.0, 0.2322], ["N", 0.1667, 0.1667, 0.2322], ["N", 0.3333, 0.5, 0.2322], ["N", 0.5, 0.8333, 0.2322], ["N", 0.5, 0.3333, 0.2322], ["N", 0.6667, 0.6667, 0.2322], ["N", 0.8333, 1.0, 0.2322], ["N", 0.6667, 0.1667, 0.2322], ["N", 0.8333, 0.5, 0.2322], ["N", 0.0, 0.8333, 0.2322], ["N", 1.0, 0.3333, 0.2322], ["H", 0.3333, 1.0, 0.2537], ["H", 0.1667, 0.1667, 0.2537], ["H", 0.3333, 0.5, 0.2537], ["H", 0.5, 0.8333, 0.2537], ["H", 0.6667, 0.6667, 0.2537], ["H", 0.6667, 0.1667, 0.2537], ["H", 0.8333, 0.5, 0.2537], ["H", 0.0, 0.8333, 0.2537], ["H", 1.0, 0.3333, 0.2537], ["O", 0.6331, 0.7666, 0.6856], ["O", 0.0115, 0.9744, 0.9617], ["O", 0.5654, 0.2217, 0.6818], ["O", 0.1907, 0.8735, 0.6259], ["Si", 0.5794, 0.3351, 0.8854], ["O", 0.6163, 0.1646, 0.7309], ["Si", 0.1475, 0.5918, 0.6498], ["Sc", 0.8457, 0.9761, 0.6523], ["O", 0.1777, 0.7505, 0.7839], ["O", 0.6331, 0.3377, 0.9626], ["O", 0.8791, 0.951, 0.8684], ["O", 0.5188, 0.034, 0.6278], ["O", 0.048, 0.9066, 0.778], ["O", 0.4451, 0.0379, 0.8217], ["Sc", 0.3671, 0.7453, 0.8556], ["O", 0.1431, 0.2876, 0.9612], ["Sc", 0.2059, 0.1909, 0.6478], ["Si", 0.6472, 0.0521, 0.7468], ["O", 0.5615, 0.9864, 0.7756], ["O", 0.6611, 0.778, 0.797], ["O", 0.3433, 0.1759, 0.9598], ["O", 0.2626, 0.9805, 0.677], ["O", 0.8164, 0.6867, 0.7566], ["Sc", 0.6585, 0.7952, 0.8933], ["Si", 0.4944, 0.2048, 0.9479], ["O", 0.321, 0.0014, 0.7483], ["O", 0.9855, 0.3335, 0.8691], ["Sc", 0.8614, 0.1219, 0.8766], ["Sc", 0.4045, 0.0864, 0.7107], ["Si", 0.5283, 0.0629, 0.8507], ["O", 0.894, 0.4997, 0.7369], ["O", 0.0069, 0.3928, 0.7727], ["O", 0.0294, 0.0099, 0.6322], ["Sc", 0.6889, 0.6713, 0.655], ["O", 0.1382, 0.3036, 0.6302], ["O", 0.8313, 0.631, 0.9613], ["Sc", 0.9815, 0.2072, 0.7803], ["O", 0.4916, 0.7013, 0.9173], ["O", 0.2952, 0.6951, 0.633], ["Sc", 0.8459, 0.758, 0.7166], ["Si", 0.9458, 0.8695, 0.8847], ["O", 0.0052, 0.171, 0.9119], ["O", 0.1558, 0.6044, 0.8674], ["O", 0.2885, 0.4319, 0.7193], ["O", 0.1354, 0.4775, 0.9144], ["O", 0.992, 0.6328, 0.9163], ["O", 0.9955, 0.4819, 0.9616], ["O", 0.8361, 0.1533, 0.6306], ["Sc", 0.998, 0.3015, 0.6638], ["O", 0.0807, 0.1722, 0.7503], ["O", 0.6203, 0.8416, 0.9623], ["O", 0.1068, 0.2042, 0.6881], ["O", 0.5454, 0.5142, 0.631], ["Si", 0.0042, 0.4414, 0.7409], ["O", 0.5053, 0.2512, 0.9152], ["Sc", 0.1551, 0.6391, 0.94], ["O", 0.4117, 0.4779, 0.8243], ["Si", 0.3086, 0.5812, 0.7299], ["Si", 0.1358, 0.4541, 0.8801], ["O", 0.2705, 0.4392, 0.8718], ["O", 0.6871, 0.3416, 0.629], ["O", 0.8416, 0.1416, 0.9647], ["Sc", 0.3559, 0.9054, 0.6505], ["O", 0.8642, 0.0388, 0.8029], ["O", 0.433, 0.7794, 0.8174], ["O", 0.363, 0.3342, 0.6748], ["Sc", 0.136, 0.0158, 0.7439], ["O", 0.0765, 0.9563, 0.9069], ["Si", 0.5417, 0.831, 0.6983], ["O", 0.0465, 0.8221, 0.7229], ["O", 0.0699, 0.6695, 0.6648], ["O", 0.8191, 0.7705, 0.9077], ["O", 0.6173, 0.9225, 0.7263], ["O", 0.5673, 0.2147, 0.8648], ["O", 0.9461, 0.3194, 0.7168], ["O", 0.1455, 0.7983, 0.9599], ["O", 0.7432, 0.453, 0.8923], ["O", 0.1572, 0.5709, 0.733], ["Sc", 0.4633, 0.6356, 0.7967], ["O", 0.9703, 0.7625, 0.8653], ["Sc", 0.7556, 0.3475, 0.7088], ["Si", 0.4264, 0.4954, 0.8576], ["O", 0.7969, 0.2731, 0.9251], ["Sc", 0.8495, 0.8614, 0.7765], ["Sc", 0.6746, 0.1444, 0.657], ["O", 0.3388, 0.6759, 0.9621], ["Sc", 0.3488, 0.923, 0.7859], ["O", 0.389, 0.7041, 0.7068], ["Sc", 0.5292, 0.3436, 0.6538], ["Sc", 0.9743, 0.7972, 0.9398], ["Sc", 0.0203, 0.714, 0.7595], ["Sc", 0.0644, 0.8502, 0.6585], ["O", 0.0195, 0.4914, 0.6273], ["O", 0.3888, 0.6135, 0.7593], ["O", 0.6963, 0.8294, 0.6293], ["Sc", 0.8549, 0.5098, 0.6494], ["O", 0.4998, 0.4164, 0.8738], ["O", 0.8581, 0.6759, 0.6296], ["O", 0.5164, 0.9385, 0.6783], ["O", 0.5104, 0.6675, 0.8639], ["O", 0.5, 0.5595, 0.9629], ["O", 0.3677, 0.2044, 0.6277], ["Si", 0.4896, 0.6895, 0.9505], ["Sc", 0.9262, 0.1196, 0.7195], ["Sc", 0.1284, 0.1277, 0.9348], ["O", 0.8115, 0.1244, 0.754], ["O", 0.8824, 0.9308, 0.7345], ["Sc", 0.6578, 0.9511, 0.8093], ["O", 0.8381, 0.3432, 0.6717], ["O", 0.3021, 0.1923, 0.7203], ["Sc", 0.9912, 0.3029, 0.9387], ["O", 0.4367, 0.9278, 0.8716], ["O", 0.1565, 0.4882, 0.6715], ["O", 0.7189, 0.5187, 0.678], ["O", 0.5121, 0.0679, 0.9575], ["O", 0.705, 0.9894, 0.9028], ["Sc", 0.9543, 0.5893, 0.8762], ["Si", 0.267, 0.2974, 0.7029], ["Sc", 0.6864, 0.0679, 0.9382], ["O", 0.6811, 0.0661, 0.8466], ["O", 0.8258, 0.0967, 0.6811], ["O", 0.8882, 0.8386, 0.6745], ["Sc", 0.8108, 0.4587, 0.9354]]}, "structure_after_r2scan": {"lattice_angstrom": [[9.567, 5.524, 0.0], [-9.567, 5.524, 0.0], [0.0, 0.0, 47.497]], "sites_fractional": [["Ga", 0.0059, 0.5002, 0.588], ["Ga", 0.1698, 0.8408, 0.5931], ["Ga", 0.0069, 0.0041, 0.5911], ["Ga", 0.1671, 0.3333, 0.5908], ["Ga", 0.3323, 0.6704, 0.5927], ["Ga", 0.3433, 0.1706, 0.5893], ["Ga", 0.5078, 0.5019, 0.5926], ["Ga", 0.6725, 0.8326, 0.5913], ["Ga", 0.5068, 0.0073, 0.5896], ["Ga", 0.6722, 0.3344, 0.59], ["Ga", 0.8372, 0.6682, 0.59], ["Ga", 0.8376, 0.1668, 0.5912], ["N", 0.1704, 0.673, 0.5776], ["N", 0.3372, 0.0014, 0.5767], ["N", 0.1735, 0.1698, 0.577], ["N", 0.3377, 0.5046, 0.5798], ["N", 0.5029, 0.8337, 0.5792], ["N", 0.5078, 0.3385, 0.5765], ["N", 0.6697, 0.667, 0.5768], ["N", 0.8378, 0.0005, 0.5775], ["N", 0.674, 0.1696, 0.5764], ["N", 0.8391, 0.5015, 0.5766], ["N", 0.0041, 0.8368, 0.5777], ["N", 0.0024, 0.3322, 0.5763], ["Ga", 0.1678, 0.6687, 0.5364], ["Ga", 0.3332, 0.9998, 0.5361], ["Ga", 0.1673, 0.1669, 0.5362], ["Ga", 0.3344, 0.5009, 0.5373], ["Ga", 0.5004, 0.833, 0.5369], ["Ga", 0.5012, 0.3345, 0.536], ["Ga", 0.6668, 0.6664, 0.5362], ["Ga", 0.834, 0.0, 0.5365], ["Ga", 0.668, 0.1674, 0.5358], ["Ga", 0.8336, 0.5001, 0.5358], ["Ga", 0.001, 0.8341, 0.5366], ["Ga", 0.9998, 0.3323, 0.5357], ["N", 0.0, 0.5, 0.5226], ["N", 0.1667, 0.8333, 0.5226], ["N", 0.0, 0.0, 0.5226], ["N", 0.1667, 0.3333, 0.5226], ["N", 0.3333, 0.6667, 0.5226], ["N", 0.3333, 0.1667, 0.5226], ["N", 0.5, 0.5, 0.5226], ["N", 0.6667, 0.8333, 0.5226], ["N", 0.5, 0.0, 0.5226], ["N", 0.6667, 0.3333, 0.5226], ["N", 0.8333, 0.6667, 0.5226], ["N", 0.8333, 0.1667, 0.5226], ["Ga", 0.0, 0.5, 0.4814], ["Ga", 0.1667, 0.8333, 0.4814], ["Ga", 0.0, 0.0, 0.4814], ["Ga", 0.1667, 0.3333, 0.4814], ["Ga", 0.3333, 0.6667, 0.4814], ["Ga", 0.3333, 0.1667, 0.4814], ["Ga", 0.5, 0.5, 0.4814], ["Ga", 0.6667, 0.8333, 0.4814], ["Ga", 0.5, 0.0, 0.4814], ["Ga", 0.6667, 0.3333, 0.4814], ["Ga", 0.8333, 0.6667, 0.4814], ["Ga", 0.8333, 0.1667, 0.4814], ["N", 0.1667, 0.6667, 0.4679], ["N", 0.3333, 1.0, 0.4679], ["N", 0.1667, 0.1667, 0.4679], ["N", 0.3333, 0.5, 0.4679], ["N", 0.5, 0.8333, 0.4679], ["N", 0.5, 0.3333, 0.4679], ["N", 0.6667, 0.6667, 0.4679], ["N", 0.8333, 1.0, 0.4679], ["N", 0.6667, 0.1667, 0.4679], ["N", 0.8333, 0.5, 0.4679], ["N", 0.0, 0.8333, 0.4679], ["N", 1.0, 0.3333, 0.4679], ["Ga", 0.1667, 0.6667, 0.4267], ["Ga", 0.3333, 1.0, 0.4267], ["Ga", 0.1667, 0.1667, 0.4267], ["Ga", 0.3333, 0.5, 0.4267], ["Ga", 0.5, 0.8333, 0.4267], ["Ga", 0.5, 0.3333, 0.4267], ["Ga", 0.6667, 0.6667, 0.4267], ["Ga", 0.8333, 1.0, 0.4267], ["Ga", 0.6667, 0.1667, 0.4267], ["Ga", 0.8333, 0.5, 0.4267], ["Ga", 0.0, 0.8333, 0.4267], ["Ga", 1.0, 0.3333, 0.4267], ["N", 0.0, 0.5, 0.4132], ["N", 0.1667, 0.8333, 0.4132], ["N", 0.0, 0.0, 0.4132], ["N", 0.1667, 0.3333, 0.4132], ["N", 0.3333, 0.6667, 0.4132], ["N", 0.3333, 0.1667, 0.4132], ["N", 0.5, 0.5, 0.4132], ["N", 0.6667, 0.8333, 0.4132], ["N", 0.5, 0.0, 0.4132], ["N", 0.6667, 0.3333, 0.4132], ["N", 0.8333, 0.6667, 0.4132], ["N", 0.8333, 0.1667, 0.4132], ["Ga", 0.0, 0.5, 0.372], ["Ga", 0.1667, 0.8333, 0.372], ["Ga", 0.0, 0.0, 0.372], ["Ga", 0.1667, 0.3333, 0.372], ["Ga", 0.3333, 0.6667, 0.372], ["Ga", 0.3333, 0.1667, 0.372], ["Ga", 0.5, 0.5, 0.372], ["Ga", 0.6667, 0.8333, 0.372], ["Ga", 0.5, 0.0, 0.372], ["Ga", 0.6667, 0.3333, 0.372], ["Ga", 0.8333, 0.6667, 0.372], ["Ga", 0.8333, 0.1667, 0.372], ["N", 0.1667, 0.6667, 0.3585], ["N", 0.3333, 1.0, 0.3585], ["N", 0.1667, 0.1667, 0.3585], ["N", 0.3333, 0.5, 0.3585], ["N", 0.5, 0.8333, 0.3585], ["N", 0.5, 0.3333, 0.3585], ["N", 0.6667, 0.6667, 0.3585], ["N", 0.8333, 1.0, 0.3585], ["N", 0.6667, 0.1667, 0.3585], ["N", 0.8333, 0.5, 0.3585], ["N", 0.0, 0.8333, 0.3585], ["N", 1.0, 0.3333, 0.3585], ["H", 0.3333, 1.0, 0.337], ["H", 0.1667, 0.1667, 0.337], ["H", 0.3333, 0.5, 0.337], ["H", 0.5, 0.8333, 0.337], ["H", 0.6667, 0.6667, 0.337], ["H", 0.6667, 0.1667, 0.337], ["H", 0.8333, 0.5, 0.337], ["H", 0.0, 0.8333, 0.337], ["H", 1.0, 0.3333, 0.337], ["Ga", 0.9946, 0.4948, 0.0009], ["Ga", 0.16, 0.8286, 0.9984], ["Ga", 0.9955, 0.9945, 0.9998], ["Ga", 0.1623, 0.3273, 0.9988], ["Ga", 0.3282, 0.6657, 0.0016], ["Ga", 0.3269, 0.167, 0.0001], ["Ga", 0.4964, 0.5059, 0.999], ["Ga", 0.6621, 0.8355, 1.0], ["Ga", 0.4956, 0.0047, 0.999], ["Ga", 0.6605, 0.3342, 0.0019], ["Ga", 0.8274, 0.6603, 0.9992], ["Ga", 0.8328, 0.1632, 0.002], ["N", 0.1612, 0.6639, 0.0135], ["N", 0.3277, 0.9985, 0.0121], ["N", 0.1616, 0.162, 0.0137], ["N", 0.3264, 0.497, 0.0134], ["N", 0.4945, 0.8376, 0.0135], ["N", 0.4933, 0.3362, 0.0133], ["N", 0.6654, 0.6691, 0.0131], ["N", 0.8304, 0.9948, 0.0141], ["N", 0.6632, 0.1665, 0.0133], ["N", 0.8291, 0.4959, 0.014], ["N", 0.9952, 0.8274, 0.0133], ["N", 0.9988, 0.3314, 0.014], ["Ga", 0.1659, 0.6667, 0.0546], ["Ga", 0.3324, 0.9993, 0.0541], ["Ga", 0.1659, 0.1662, 0.0546], ["Ga", 0.3322, 0.4989, 0.0544], ["Ga", 0.4996, 0.8345, 0.0547], ["Ga", 0.4985, 0.3342, 0.0546], ["Ga", 0.667, 0.6672, 0.0542], ["Ga", 0.8332, 0.9985, 0.0549], ["Ga", 0.666, 0.1663, 0.0547], ["Ga", 0.8332, 0.5001, 0.0549], ["Ga", 0.9994, 0.8324, 0.0542], ["Ga", 0.0008, 0.3335, 0.0548], ["N", 0.0, 0.5, 0.0682], ["N", 0.1667, 0.8333, 0.0682], ["N", 0.0, 0.0, 0.0682], ["N", 0.1667, 0.3333, 0.0682], ["N", 0.3333, 0.6667, 0.0682], ["N", 0.3333, 0.1667, 0.0682], ["N", 0.5, 0.5, 0.0682], ["N", 0.6667, 0.8333, 0.0682], ["N", 0.5, 0.0, 0.0682], ["N", 0.6667, 0.3333, 0.0682], ["N", 0.8333, 0.6667, 0.0682], ["N", 0.8333, 0.1667, 0.0682], ["Ga", 0.0, 0.5, 0.1094], ["Ga", 0.1667, 0.8333, 0.1094], ["Ga", 0.0, 0.0, 0.1094], ["Ga", 0.1667, 0.3333, 0.1094], ["Ga", 0.3333, 0.6667, 0.1094], ["Ga", 0.3333, 0.1667, 0.1094], ["Ga", 0.5, 0.5, 0.1094], ["Ga", 0.6667, 0.8333, 0.1094], ["Ga", 0.5, 0.0, 0.1094], ["Ga", 0.6667, 0.3333, 0.1094], ["Ga", 0.8333, 0.6667, 0.1094], ["Ga", 0.8333, 0.1667, 0.1094], ["N", 0.1667, 0.6667, 0.1228], ["N", 0.3333, 1.0, 0.1228], ["N", 0.1667, 0.1667, 0.1228], ["N", 0.3333, 0.5, 0.1228], ["N", 0.5, 0.8333, 0.1228], ["N", 0.5, 0.3333, 0.1228], ["N", 0.6667, 0.6667, 0.1228], ["N", 0.8333, 1.0, 0.1228], ["N", 0.6667, 0.1667, 0.1228], ["N", 0.8333, 0.5, 0.1228], ["N", 0.0, 0.8333, 0.1228], ["N", 1.0, 0.3333, 0.1228], ["Ga", 0.1667, 0.6667, 0.164], ["Ga", 0.3333, 1.0, 0.164], ["Ga", 0.1667, 0.1667, 0.164], ["Ga", 0.3333, 0.5, 0.164], ["Ga", 0.5, 0.8333, 0.164], ["Ga", 0.5, 0.3333, 0.164], ["Ga", 0.6667, 0.6667, 0.164], ["Ga", 0.8333, 1.0, 0.164], ["Ga", 0.6667, 0.1667, 0.164], ["Ga", 0.8333, 0.5, 0.164], ["Ga", 0.0, 0.8333, 0.164], ["Ga", 1.0, 0.3333, 0.164], ["N", 0.0, 0.5, 0.1775], ["N", 0.1667, 0.8333, 0.1775], ["N", 0.0, 0.0, 0.1775], ["N", 0.1667, 0.3333, 0.1775], ["N", 0.3333, 0.6667, 0.1775], ["N", 0.3333, 0.1667, 0.1775], ["N", 0.5, 0.5, 0.1775], ["N", 0.6667, 0.8333, 0.1775], ["N", 0.5, 0.0, 0.1775], ["N", 0.6667, 0.3333, 0.1775], ["N", 0.8333, 0.6667, 0.1775], ["N", 0.8333, 0.1667, 0.1775], ["Ga", 0.0, 0.5, 0.2187], ["Ga", 0.1667, 0.8333, 0.2187], ["Ga", 0.0, 0.0, 0.2187], ["Ga", 0.1667, 0.3333, 0.2187], ["Ga", 0.3333, 0.6667, 0.2187], ["Ga", 0.3333, 0.1667, 0.2187], ["Ga", 0.5, 0.5, 0.2187], ["Ga", 0.6667, 0.8333, 0.2187], ["Ga", 0.5, 0.0, 0.2187], ["Ga", 0.6667, 0.3333, 0.2187], ["Ga", 0.8333, 0.6667, 0.2187], ["Ga", 0.8333, 0.1667, 0.2187], ["N", 0.1667, 0.6667, 0.2322], ["N", 0.3333, 1.0, 0.2322], ["N", 0.1667, 0.1667, 0.2322], ["N", 0.3333, 0.5, 0.2322], ["N", 0.5, 0.8333, 0.2322], ["N", 0.5, 0.3333, 0.2322], ["N", 0.6667, 0.6667, 0.2322], ["N", 0.8333, 1.0, 0.2322], ["N", 0.6667, 0.1667, 0.2322], ["N", 0.8333, 0.5, 0.2322], ["N", 0.0, 0.8333, 0.2322], ["N", 1.0, 0.3333, 0.2322], ["H", 0.3333, 1.0, 0.2537], ["H", 0.1667, 0.1667, 0.2537], ["H", 0.3333, 0.5, 0.2537], ["H", 0.5, 0.8333, 0.2537], ["H", 0.6667, 0.6667, 0.2537], ["H", 0.6667, 0.1667, 0.2537], ["H", 0.8333, 0.5, 0.2537], ["H", 0.0, 0.8333, 0.2537], ["H", 1.0, 0.3333, 0.2537], ["O", 0.6514, 0.7592, 0.6901], ["O", 0.0095, 0.974, 0.9616], ["O", 0.5693, 0.2149, 0.6823], ["O", 0.19, 0.8713, 0.6313], ["Si", 0.5747, 0.3302, 0.8853], ["O", 0.6206, 0.1693, 0.7326], ["Si", 0.1483, 0.5821, 0.6502], ["Sc", 0.8507, 0.9681, 0.6522], ["O", 0.169, 0.7437, 0.7815], ["O", 0.6312, 0.3373, 0.9627], ["O", 0.8764, 0.9511, 0.8684], ["O", 0.5176, 0.0335, 0.6278], ["O", 0.0401, 0.9008, 0.7763], ["O", 0.4423, 0.0292, 0.8221], ["Sc", 0.3646, 0.733, 0.8559], ["O", 0.1417, 0.2888, 0.961], ["Sc", 0.2041, 0.1924, 0.6463], ["Si", 0.6481, 0.052, 0.7475], ["O", 0.5606, 0.9822, 0.7758], ["O", 0.6589, 0.7757, 0.7968], ["O", 0.3419, 0.1763, 0.9601], ["O", 0.2929, 0.9586, 0.6834], ["O", 0.8107, 0.6889, 0.7536], ["Sc", 0.6605, 0.7982, 0.8933], ["Si", 0.4923, 0.2043, 0.9481], ["O", 0.3183, 0.0025, 0.7506], ["O", 0.9898, 0.3307, 0.868], ["Sc", 0.8589, 0.1218, 0.876], ["Sc", 0.4155, 0.0913, 0.714], ["Si", 0.525, 0.0557, 0.8512], ["O", 0.9035, 0.5081, 0.7365], ["O", 0.0112, 0.3944, 0.7725], ["O", 0.0265, 0.025, 0.6302], ["Sc", 0.6906, 0.6602, 0.6537], ["O", 0.1444, 0.3113, 0.629], ["O", 0.8296, 0.6314, 0.9611], ["Sc", 0.9798, 0.2067, 0.7806], ["O", 0.4894, 0.7021, 0.9167], ["O", 0.2943, 0.6874, 0.633], ["Sc", 0.8268, 0.762, 0.7145], ["Si", 0.946, 0.8718, 0.8846], ["O", 0.0036, 0.1712, 0.912], ["O", 0.1454, 0.6058, 0.8672], ["O", 0.2985, 0.4311, 0.7188], ["O", 0.1316, 0.4775, 0.9138], ["O", 0.9879, 0.6316, 0.9162], ["O", 0.993, 0.481, 0.9614], ["O", 0.8356, 0.1499, 0.6299], ["Sc", 0.9964, 0.2941, 0.6619], ["O", 0.0826, 0.1737, 0.7511], ["O", 0.6172, 0.8414, 0.962], ["O", 0.1106, 0.2027, 0.6877], ["O", 0.5413, 0.5055, 0.6308], ["Si", 0.0092, 0.445, 0.7409], ["O", 0.5032, 0.2481, 0.9154], ["Sc", 0.1509, 0.6382, 0.9397], ["O", 0.4175, 0.4763, 0.824], ["Si", 0.3154, 0.5801, 0.7285], ["Si", 0.1332, 0.4585, 0.8795], ["O", 0.2794, 0.4669, 0.8702], ["O", 0.687, 0.3348, 0.6287], ["O", 0.8403, 0.1417, 0.9645], ["Sc", 0.3654, 0.8943, 0.6511], ["O", 0.8607, 0.0374, 0.8031], ["O", 0.4254, 0.7686, 0.8174], ["O", 0.3654, 0.3289, 0.6741], ["Sc", 0.138, 0.0206, 0.7443], ["O", 0.076, 0.9579, 0.9068], ["Si", 0.5534, 0.826, 0.6981], ["O", 0.0452, 0.8288, 0.7183], ["O", 0.0676, 0.6522, 0.6669], ["O", 0.8199, 0.7707, 0.9075], ["O", 0.612, 0.9255, 0.7256], ["O", 0.5593, 0.2069, 0.8652], ["O", 0.9425, 0.32, 0.7174], ["O", 0.1433, 0.7973, 0.9599], ["O", 0.7384, 0.4501, 0.8917], ["O", 0.1634, 0.567, 0.7314], ["Sc", 0.4634, 0.6314, 0.7959], ["O", 0.9715, 0.7673, 0.8647], ["Sc", 0.7601, 0.3498, 0.708], ["Si", 0.4332, 0.4999, 0.8571], ["O", 0.7952, 0.2739, 0.9249], ["Sc", 0.8442, 0.8608, 0.775], ["Sc", 0.6771, 0.1366, 0.6568], ["O", 0.3359, 0.675, 0.9617], ["Sc", 0.3434, 0.9115, 0.7863], ["O", 0.3963, 0.7004, 0.7047], ["Sc", 0.5289, 0.3331, 0.6536], ["Sc", 0.9731, 0.7977, 0.9395], ["Sc", 0.016, 0.7159, 0.7566], ["Sc", 0.0863, 0.8384, 0.6737], ["O", 0.02, 0.4871, 0.6272], ["O", 0.3986, 0.6195, 0.7576], ["O", 0.6965, 0.8212, 0.6296], ["Sc", 0.8554, 0.5039, 0.649], ["O", 0.4912, 0.4092, 0.8743], ["O", 0.8391, 0.6522, 0.6281], ["O", 0.5435, 0.924, 0.6736], ["O", 0.526, 0.6712, 0.8628], ["O", 0.4978, 0.5593, 0.9624], ["O", 0.365, 0.1981, 0.6276], ["Si", 0.4867, 0.6891, 0.9499], ["Sc", 0.9316, 0.127, 0.7193], ["Sc", 0.126, 0.1283, 0.9345], ["O", 0.8121, 0.122, 0.7541], ["O", 0.8788, 0.9353, 0.7336], ["Sc", 0.6561, 0.9477, 0.8098], ["O", 0.8389, 0.3361, 0.6711], ["O", 0.301, 0.1879, 0.7197], ["Sc", 0.9889, 0.3028, 0.9386], ["O", 0.4374, 0.918, 0.8716], ["O", 0.1579, 0.4772, 0.6713], ["O", 0.7198, 0.5099, 0.678], ["O", 0.5101, 0.0677, 0.9576], ["O", 0.7064, 0.9919, 0.9031], ["Sc", 0.9505, 0.5929, 0.8755], ["Si", 0.2706, 0.2955, 0.702], ["Sc", 0.6842, 0.068, 0.938], ["O", 0.6805, 0.0654, 0.847], ["O", 0.8371, 0.0958, 0.6806], ["O", 0.8981, 0.8317, 0.6726], ["Sc", 0.8071, 0.4583, 0.935]]}, "definitions": "The barrier for holes is the channel's valence edge less the insulator's, and that for electrons is the insulator's conduction edge less the channel's. By our own rule, the glass's valence edge passes over one filled level for every 20 anions, which in oxides usually puts it 0.2 to 0.7 eV under the highest, and with nitrogen can put it further. Its conduction edge passes over up to as many empty levels that are spread over fewer than ten atoms.", "run_times": ["r²SCAN and HSE06 on the channel's crystal (4 atoms): 11 s on 16 vCPUs (Intel Xeon).", "melt, quench and vibrations of the glass with PET-MAD, 6 runs (106 atoms): 912 to 1,011 s each on 4 vCPUs (Intel Xeon).", "r²SCAN relaxation of the glass in the DFT code, 6 runs (106 atoms): 208 to 504 s each on 16 vCPUs (AMD EPYC, Intel Xeon).", "levels of the glass in the DFT code, once with HSE06 and twice with dielectric-dependent PBE0, 6 runs (106 atoms): 251 to 939 s each on 16 vCPUs (AMD EPYC, Intel Xeon).", "melt and quench of the insulator on the channel with PET-MAD, 10 runs (291 atoms): 1,056 to 1,921 s each on 16 vCPUs (AMD EPYC, Intel Xeon).", "r²SCAN relaxation of the stack in the DFT code, 10 runs (381 atoms): 415 to 1,038 s each on 16 vCPUs (AMD EPYC, Intel Xeon)."]}